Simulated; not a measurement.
{"formula": "V2Pd8Cu", "space_group": "C2/m", "property": "electric field gradients and quadrupole couplings", "method": {"name": "r²SCAN", "program": "our DFT code", "known_error": "In our tests on 74 crystals, none a known magnet or with a U, 83 quadrupole couplings lay typically 10% from the measured ones, but small ones can be far off, and in four salts with nearly degenerate d orbitals Fe's Mössbauer splittings were mostly 1.6 to 3 times too large."}, "notes": ["The gradients are for atoms at rest. Vzz is the tensor's principal value of largest size. A coupling is the size of eQVzz/h, for the isotope's tabulated quadrupole moment Q (Stone, IAEA, INDC(NDS)-0833, 2021). A site's number counts its element's sites in the structure's order.", "The gradients are those of the magnetic state, whose order, uneven filling of the orbitals or slight distortion can give a site a gradient or an asymmetry that the structure's symmetry forbids. Where it makes a site's atoms differ, the largest is given. An NQR line leaves out the hyperfine field of that order, which would split it.", "The remaining notes are on the crystal's structure and ground state.", "r²SCAN can give a metal moments that are too large, or that the real one lacks, and can choose the wrong order."], "caution": "Some of these results are doubtful; see the notes after them.", "values": {"sites": {"V": {"Vzz_1e21_V_per_m2": -0.96, "asymmetry": 0.99, "isotope": "51V", "quadrupole_coupling_size_MHz": 1.21, "highest_NQR_line_MHz": 0.231}, "Pd1": {"Vzz_1e21_V_per_m2": 4.34, "asymmetry": 0.46, "isotope": "105Pd", "quadrupole_coupling_size_MHz": 69.2, "highest_NQR_line_MHz": 20.0}, "Pd2": {"Vzz_1e21_V_per_m2": 4.43, "asymmetry": 0.46, "isotope": "105Pd", "quadrupole_coupling_size_MHz": 70.6, "highest_NQR_line_MHz": 20.4}, "Pd3": {"Vzz_1e21_V_per_m2": -4.96, "asymmetry": 0.98, "isotope": "105Pd", "quadrupole_coupling_size_MHz": 79.1, "highest_NQR_line_MHz": 21.0}, "Pd4": {"Vzz_1e21_V_per_m2": 4.01, "asymmetry": 0.17, "isotope": "105Pd", "quadrupole_coupling_size_MHz": 64.0, "highest_NQR_line_MHz": 19.1}, "Cu": {"Vzz_1e21_V_per_m2": 0.54, "asymmetry": 0.74, "Vzz_axis": "at 66° to its shortest bond (to Pd)", "isotope": "63Cu", "quadrupole_coupling_size_MHz": 2.85, "highest_NQR_line_MHz": 1.55}}}, "structure": {"cell": {"a": 13.776, "b": 3.92, "c": 6.105, "beta": 105.79}, "sites": [["V", "4i", 0.2752, 0, 0.3536], ["Pd", "4i", 0.0976, 0, 0.4576], ["Pd", "4i", 0.1798, 0, 0.9163], ["Pd", "4i", 0.357, 0, 0.8032], ["Pd", "4i", 0.4548, 0, 0.2691], ["Cu", "2a", 0, 0, 0]], "relaxed_in": "r²SCAN", "starting_structure": "a calculated one from the Alexandria database"}, "ground_state": {"method": "r²SCAN", "program": "our DFT code", "energy_above_hull_meV_per_atom": 31, "magnetic_order": "ferromagnetic", "kind_of_order_is_decided_in_this_method": false}, "notes_on_the_results": {"notes": ["By Löwdin's projections, Cu's d orbitals hold 9.77 electrons, and dxy + dx²−y² − (dxz + dyz)/2 − dz² is 0.00, with z along the axis of Vzz. These counts move charge from anions to cations, so they compare only between sites with like neighbours, and to about 0.03 electron. A positive imbalance makes Vzz more positive, but uneven p orbitals, which aren't counted, often outweigh it.", "The gradient at Pd1, Pd2, Pd3 and Pd4 is what is left of large parts that cancel. In our repeats of gradients over 0.3 × 10²¹ V/m² that passed our other checks, our DFT code's and VASP's sizes differed by over a quarter at 3 of 36 sites of Pd and 12 of 55 of Pt.", "At V, Pd1, Pd2, Pd3 and Pd4, a coarser mesh of k-points may change the gradient by up to a quarter, or by 0.04 × 10²¹ V/m² where it is small.", "Where the asymmetry is near 1, Vzz's sign and axis say little.", "The remaining notes are on the crystal's structure and ground state.", "The magnetic order is undecided, since the lowest states are too close to rank with confidence."]}, "run_times": {"this_property": ["Our DFT code, r²SCAN single point with electric field gradients, 2 runs (11 atoms, spin-polarised): 49 s (600 k-points) and 2.0 min (1,280 k-points) on 16 vCPUs (AMD EPYC).", "Our DFT code, r²SCAN single point (11 atoms, 768 k-points, spin-polarised): 95 s on 16 vCPUs (AMD EPYC).", "Together these used 70 vCPU-minutes."]}}